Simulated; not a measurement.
{"formula": "InGaS3", "space_group": "Cmc2_1", "property": "Bader charges", "method": {"name": "r²SCAN+rVV10, with Bader's analysis of the density", "program": "our DFT code", "known_error": "In our tests on over 100 crystals, our DFT code's and VASP's mean charges of an element differed by 0.01 e in the median, and by about 0.3 e at most, in perchlorates, where our DFT code's match a calculation with all the electrons."}, "notes": ["Sites are numbered by element in the order of the structure's list, and are given only where an element's atoms differ by 0.05 e or more.", "A Bader charge is not an oxidation state: in a salt it's usually smaller, and in an alloy it also counts how the atoms share the space.", "Our own script averages the atoms' charges, and gives any maximum of the density on a bond between two like atoms of a non-metal or metalloid to those atoms.", "The remaining notes are on the crystal's structure and ground state.", "The gap in r²SCAN+rVV10 is typically 20 to 30% too narrow, by our tests."], "structure": {"cell": {"a": 3.763, "b": 19.235, "c": 6.158}, "sites": [["In", "4a", 0, 0.1667, 0], ["Ga", "4a", 0, 0.3855, 0.0555], ["S", "4a", 0, 0.0646, 0.7064], ["S", "4a", 0, 0.2797, 0.2403], ["S", "4a", 0, 0.3969, 0.6948]], "relaxed_in": "r²SCAN+rVV10", "starting_structure": "a calculated one from the Materials Project"}, "values": {"mean_charges_e": {"In": 1.46, "Ga": 1.31, "S": -0.92}, "charges_of_unlike_sites_e": {"S1": -0.88, "S2": -0.99, "S3": -0.9}, "mean_basin_volumes_Å3": {"In": 15.0, "Ga": 12.8, "S": 27.9}}, "ground_state": {"method": "r²SCAN+rVV10", "program": "our DFT code", "energy_above_hull_meV_per_atom": 0, "magnetic_order": "none"}, "run_times": {"this_property": ["Our DFT code, r²SCAN+rVV10 single point with Bader charges (10 atoms, 200 k-points): 14 s on 4 vCPUs (AMD EPYC)."]}}